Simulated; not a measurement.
{"formula": "Ca(OH)2", "space_group": "P-3m1", "property": "orbital make-up of the electronic states", "method": {"name": "r²SCAN+rVV10, with Löwdin's projections of the states", "program": "our DFT code", "known_error": "In our tests on 61 crystals, our DFT code and VASP agreed within 0.05 eV on a centre and 1 point on a share nine times in ten, but another choice of orbitals often changes a share by 10 to 60% of itself, and typically moves a centre by 0.1 eV, or by 0.3 for an early metal's d and 0.7 for a metal's p."}, "notes": ["Our DFT code projects the states on free atoms' orbitals, made orthogonal by Löwdin's method, and our own script averages over energy, so counts and shares are approximate.", "A shell's centre is the mean energy of the middle 80% of its filled states, over all its element's atoms, and its marks are the means around their 10% and 90% points. Its count includes its share of the bonds, so a formally empty shell has one too.", "What a shell has below the lowest energy that is counted, as in the 2s bands of N, O and F, is left out, so its count can be short.", "Energies are from the valence-band top, and states are counted down to −12 eV. A shell may have gaps between its marks, so its centre is a mean and needn't be a level. Weight in a distant band can pull a mark far out, and the centre too.", "The shares of the highest filled and the lowest empty state are means over any states that are degenerate with them. Those within 0.3 eV can differ, since a flatter band nearby can outweigh that state.", "The empty d shell of Ca is projected on for the shares, and not for the counts.", "The d shell of Ca is wide enough to take in part of the neighbours' states, so its weight in the filled states can be too high.", "The remaining notes are on the crystal's structure and ground state.", "The gap in r²SCAN+rVV10 is typically 20 to 30% too narrow, by our tests."], "caution": "Some of these results are doubtful; see the notes after them.", "values": {"filled_shells": {"O 2p": {"electrons_per_atom": 5.2, "centre_eV": -1.74, "lower_mark_eV": -4.7, "upper_mark_eV": -0.4}, "H 1s": {"electrons_per_atom": 0.3, "centre_eV": -4.6, "lower_mark_eV": -5.1, "upper_mark_eV": -3.8}}, "shares_within_0.3_eV_of_the_valence_band_top_percent": {"O 2p": 96, "Ca 3d": 2, "the rest": 2}, "shares_within_0.3_eV_of_the_conduction_band_bottom_percent": {"H 1s": 14, "O 2p": 6, "Ca 3d": 4, "the rest": 75}, "shares_of_the_highest_filled_state_percent": {"O 2p": 99, "the rest": 1}, "shares_of_the_lowest_empty_state_percent": {"H 1s": 13, "O 2p": 4, "Ca 3d": 4, "the rest": 79}}, "structure": {"cell": {"a": 3.568, "c": 4.761}, "sites": [["Ca", "1a", 0, 0, 0], ["O", "2d", "1/3", "2/3", 0.2403], ["H", "2d", "1/3", "2/3", 0.4426]], "relaxed_in": "r²SCAN+rVV10", "starting_structure": "a measured one from the Crystallography Open Database"}, "ground_state": {"method": "r²SCAN+rVV10", "program": "our DFT code", "energy_above_hull_meV_per_atom": 0, "magnetic_order": "none"}, "notes_on_the_results": {"notes": ["The rest of the states lies in shells that aren't named, such as most elements' outer s, or in no orbital, as between the atoms. At the conduction-band bottom it is so large that the named shells are a poor description. Most metals' empty p shells aren't projected on, so their neighbours' counts and shares take in part of that weight."]}, "run_times": {"this_property": ["Our DFT code, r²SCAN+rVV10 single point with density of states, 2 runs (5 atoms, 384 k-points, 3,888-point k-mesh for the density of states): 10 s each on 4 vCPUs (AMD EPYC).", "Of these, the runs added for the analysis of the shells (methods run: r²SCAN+rVV10) used 40 vCPU-seconds.", "Of these, the runs added for the analysis of the band edges (methods run: r²SCAN+rVV10) used 40 vCPU-seconds.", "A calculation may also rest on runs that weren't added for it."]}}